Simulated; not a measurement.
{"formula": "Rb2YAcO4", "space_group": "P2/m", "property": "spin–orbit splittings at the band edges", "method": {"name": "r²SCAN with spin–orbit coupling", "program": "dft", "known_error": "In our tests on 11 semiconductors with no atom heavier than tellurium, r²SCAN's split-off energies were typically 5% under the measured ones (in Carrier and Wei, arXiv:cond-mat/0403409), while its gaps are usually too narrow, and its spin splittings have had only one test against measurement (Sakano et al., arXiv:1205.3005)."}, "notes": ["The bands, and so the gap, were made self-consistent with spin–orbit coupling, with no atom moved.", "The crystal has an inversion, which with time reversal keeps every level twofold, so no band's spins are split.", "Coordinates of k are in the reciprocal axes of the conventional cell.", "The remaining notes are on the crystal's structure and ground state.", "The gap in r²SCAN is typically 20 to 30% too narrow, by our tests.", "With spin–orbit coupling a gap in r²SCAN is usually too narrow, so it needn't be nearer the real one than the gap without."], "values": {"r²SCAN_gap_without_the_coupling_eV": 3.26, "r²SCAN_gap_with_the_coupling_eV": 3.08, "valence_top_at": "zone-boundary point k = (0.5, 0.5, −0.5)", "conduction_bottom_at": "Γ", "valence_spin_splitting_meV": 0, "valence_spin_splitting_coefficient_α_eV_Å": 0, "conduction_spin_splitting_meV": 0, "conduction_spin_splitting_coefficient_α_eV_Å": 0}, "structure": {"cell": {"a": 6.392, "b": 3.671, "c": 6.885, "beta": 108}, "sites": [["Rb", "1a", 0, 0, 0], ["Rb", "1e", 0.5, 0.5, 0], ["Y", "1f", 0, 0.5, 0.5], ["Ac", "1g", 0.5, 0, 0.5], ["O", "2m", 0.21, 0, 0.6791], ["O", "2n", 0.249, 0.5, 0.3174]], "relaxed_in": "r²SCAN", "starting_structure": "a calculated one from the Alexandria database"}, "ground_state": {"method": "r²SCAN", "program": "dft", "energy_above_hull_meV_per_atom": 40, "magnetic_order": "none"}, "notes_on_the_results": {"notes": ["Without the coupling, neither edge is a threefold level that lies clear of the other bands, so no split-off energy is given."]}, "run_times": {"this_property": ["r²SCAN+SOC single point with band energies (8 atoms, 54 k-points, with a search for the band edges over many further k-points): 44 s on 16 vCPUs (AMD EPYC)."]}}